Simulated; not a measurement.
{"formula": "FrYCdS3", "space_group": "Cmcm", "property": "spin–orbit splittings at the band edges", "method": {"name": "r²SCAN with spin–orbit coupling", "program": "dft", "known_error": "In our tests on 11 semiconductors with no atom heavier than tellurium, r²SCAN's split-off energies were typically 5% under the measured ones (in Carrier and Wei, arXiv:cond-mat/0403409), while its gaps are usually too narrow, and its spin splittings have had only one test against measurement (Sakano et al., arXiv:1205.3005)."}, "notes": ["The bands, and so the gap, were made self-consistent with spin–orbit coupling, with no atom moved.", "The crystal has an inversion, which with time reversal keeps every level twofold, so no band's spins are split.", "The remaining notes are on the crystal's structure and ground state.", "Nearly all the compounds of Fr from which the hull is built are copies of like elements' compounds, so a missing competing phase is likelier than usual.", "The gap in r²SCAN+rVV10 is typically 20 to 30% too narrow, by our tests."], "caution": "Some of these results are doubtful; see the notes after them.", "values": {"r²SCAN_gap_without_the_coupling_eV": 3.16, "r²SCAN_gap_with_the_coupling_eV": 3.11, "valence_top_at": "Γ", "conduction_bottom_at": "Γ", "valence_spin_splitting_meV": 0, "valence_spin_splitting_coefficient_α_eV_Å": 0, "conduction_spin_splitting_meV": 0, "conduction_spin_splitting_coefficient_α_eV_Å": 0}, "structure": {"cell": {"a": 4.122, "b": 15.627, "c": 10.749}, "sites": [["Fr", "4c", 0, 0.2618, 0.25], ["Y", "4a", 0, 0, 0], ["Cd", "4c", 0, 0.5453, 0.25], ["S", "4c", 0, 0.9478, 0.25], ["S", "8f", 0, 0.3845, 0.5434]], "relaxed_in": "r²SCAN+rVV10", "starting_structure": "a guess, made by putting other elements into a structure that a learned potential had relaxed, and scaling its cell"}, "ground_state": {"method": "r²SCAN+rVV10", "program": "dft", "energy_above_hull_meV_per_atom": 3, "magnetic_order": "none"}, "notes_on_the_results": {"notes": ["Without the coupling, the valence edge at Γ has three levels within 61 meV. With it, the second pair of levels there lies 47 meV lower than the first, and the third 167 meV lower. The closest fit to one threefold level has a split-off energy of 137 meV. That doesn't count as a value, since without the coupling another level lies only 239 meV beyond them, and may be among those pairs.", "Without the coupling, the conduction edge isn't a threefold level that lies clear of the other bands, so it gets no split-off energy."]}, "run_times": {"this_property": ["r²SCAN single point, 2 runs (12 atoms): 15 s (48 k-points) and 32 s (120 k-points) on 4 vCPUs (Intel Xeon).", "r²SCAN single point with band energies (12 atoms, 48 k-points, bands at 52 k-points): 14 s on 16 vCPUs (Intel Xeon).", "r²SCAN single point with band energies (12 atoms, 48 k-points, bands at 4 k-points): 25 s on 4 vCPUs (Intel Xeon).", "r²SCAN+SOC single point with band energies (12 atoms, 48 k-points, with a search for the band edges over many further k-points): 5.1 min on 16 vCPUs (Intel Xeon).", "Together these used 90 vCPU-minutes."]}}